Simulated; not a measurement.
{"formula": "C22H10Cl4N2", "space_group": "P-1", "property": "effective masses", "method": {"name": "r²SCAN+rVV10 without spin–orbit coupling or phonons, as the bare bands' conductivity masses, averaged over each edge's carriers at 300 K", "program": "The DFT code and BoltzTraP2 26.3.1"}, "notes": ["A carrier's mass is the harmonic mean over directions.", "The distance to the next band is the least at one k-point, among the states within 0.1 eV of the edge.", "Values are capped at 50 mₑ. A heavier mass is only rough, and the interpolation's noise can make it far too light.", "Coordinates of k are in the reciprocal axes of the conventional cell."], "caution": "The crystal's structure or ground state is in some doubt; see the notes after the results.", "values": {"electron_mass_mₑ": 3.1, "electron_masses_by_direction_mₑ": {"at 13° from a": 1.6, "at 14° from the normal to the ac plane": 3.9, "at 14° from the normal to the ab plane": 12}, "electron_density_of_states_mass_mₑ": 3.1, "effective_density_of_conduction_states_at_300_K_per_cm3": 1.4e+20, "conduction_bottom_at": "Γ", "distance_to_the_next_conduction_band_eV": 0.69, "hole_mass_mₑ": 3.8, "hole_masses_by_direction_mₑ": {"at 21° from a": 2.2, "at 13° from [11−1]": 3.2, "at 9° from [1−1−1]": "over 50"}, "hole_density_of_states_mass_mₑ": 4.8, "effective_density_of_valence_states_at_300_K_per_cm3": 2.6e+20, "valence_top_at": "zone-boundary point k = (0, 0.5, 0.5)", "distance_to_the_next_valence_band_eV": 1.03}, "structure": {"cell": {"a": 7.146, "b": 8.536, "c": 8.716, "alpha": 66.1, "beta": 70.74, "gamma": 75.93}, "sites": [["C", "2i", -0.0023, 0.4512, 0.1759], ["C", "2i", -0.0027, 0.3963, 0.3529], ["C", "2i", 0.0845, 0.383, 0.9117], ["C", "2i", 0.0845, 0.3315, 0.0857], ["C", "2i", 0.0825, 0.2346, 0.4356], ["C", "2i", 0.1713, 0.1645, 0.1757], ["C", "2i", 0.1724, 0.1182, 0.3452], ["C", "2i", 0.3342, 0.8467, 0.8654], ["C", "2i", 0.4167, 0.6716, 0.9331], ["C", "2i", 0.4289, 0.5992, 0.1063], ["C", "2i", 0.4884, 0.5716, 0.8262], ["H", "2i", 0.0748, 0.5142, 0.5789], ["H", "2i", 0.0841, 0.1934, 0.5704], ["H", "2i", 0.1498, 0.292, 0.844], ["H", "2i", 0.2374, 0.076, 0.1056], ["H", "2i", 0.2415, 0.9916, 0.4131], ["N", "2i", 0.2683, 0.9897, 0.81], ["Cl", "2i", 0.3414, 0.724, 0.2326], ["Cl", "2i", 0.4743, 0.6612, 0.6158]], "relaxed_in": "r²SCAN+rVV10", "starting_structure": "a measured one from the Crystallography Open Database"}, "ground_state": {"method": "r²SCAN+rVV10", "program": "dft", "energy_above_hull_meV_per_atom": 347, "magnetic_order": "none"}, "notes_on_the_results": {"notes": ["Holes, whose edge lies at the zone-boundary point k = (0, 0.5, 0.5): 2.20 mₑ at 21° from a, 3.17 at 13° from [11−1] and 54 at 9° from [1−1−1], with a harmonic mean of 3.81. Their density-of-states mass, with all bands and valleys, is 4.75 mₑ. At the edge's own wavevector, the next band lies 1.49 eV lower. Among the states within 0.1 eV of the edge, that vertical distance falls to about 1.03 eV.", "The remaining notes are on the crystal's structure and ground state.", "In our tests on crystals of molecules, so narrow a gap in r²SCAN+rVV10 was typically 25 to 40% narrower than HSE06's, which may itself be too narrow."], "on_the_method": {"known_error": "We have no test on crystals of molecules or on bands as narrow as its electrons' and holes', whose masses depend strongly on the functional, and whose real carriers often hop as small polarons."}}, "run_times": {"this_property": ["r²SCAN+rVV10 single point with band energies, 4 runs (38 atoms, 24 k-points): from 20 s (bands at 76 k-points) to 36 s (bands at 320 k-points) on 16 vCPUs (AMD EPYC), summing to 1.9 min.", "BoltzTraP2, band interpolation and Boltzmann transport (38 atoms, 2 bands, 342 irreducible k-points): 3 s on 4 vCPUs (AMD EPYC).", "Together these used 31 vCPU-minutes."]}}